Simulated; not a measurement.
{"formula": "Sr5Au5Zn2", "space_group": "C2/m", "property": "optical response and colour of a metal", "method": {"name": "r²SCAN", "program": "dft", "known_error": "In our tests on 21 metals, its reflectance near 633 nm missed the measured one by 4 percentage points in the median, but by 19 to 28 in copper, TiN and AuAl₂, and in an earlier test by 38 in VN."}, "notes": ["The spectrum is that of independent particles, without local fields or spin–orbit coupling. The free electrons' damping isn't calculated, but taken as 0.1 eV. The transitions between bands are smeared by 0.1 eV, and their lifetimes, which would smooth peaks and dips, are left out.", "A reflectance is a flat surface's at normal incidence, and the colour is that of its mirror reflection in daylight. They and ε are means over polarisations. The film is free-standing and has that mean ε, and the sunlight is AM1.5G. The sphere is far smaller than the wavelength, and a value for a range is a mean over photon energy.", "r²SCAN puts the filled d bands of Au too high, so any transitions from them begin too low, in a true metal by some tenths of an eV.", "The lowest plasmon is taken as the first energy at which ε₁ rises through zero with an ε₂ under 2, or under 5 if that zero is sharp. The strongest peak of energy loss can lie far higher. Over 8 eV ε₁ often grazes zero, so the plasmon can be many eV wide, and another zero could have counted. Its energy hasn't been tested against measurement."], "values": {"unscreened_plasma_energy_of_free_electrons_eV": 3.47, "least_unscreened_plasma_energy_over_polarisations_eV": 3.36, "polarisation_of_plasmon_and_onset": "none, as they are those of the mean ε", "lowest_plasmon_eV": 8.21, "interband_onset_eV": null, "reflectance_percent": {"450 nm": 53, "550 nm": 52, "633 nm": 58, "650 nm": 60}, "permittivity_at_633_nm": {"ε1": -6.1, "ε2": 8.7}, "interband_ε2": {"0.5 eV": 70, "0.75 eV": 46, "1 eV": 34, "1.25 eV": 23, "1.5 eV": 16, "2 eV": 8.6, "3 eV": 4.9, "5 eV": 4.2}, "plasmonic_quality_−ε1/ε2_at_633_nm": 0.71, "colour_CIELAB": {"L*": 78, "a*": 3, "b*": 1, "C*": 3}, "sunlight_absorbed_by_an_opaque_piece_percent": 36, "daylight_through_a_10_nm_film_percent": 42, "width_of_hyperbolic_range_eV": 0.0, "absorption_of_a_small_sphere_in_water_um2_per_um3": {"400 to 700 nm": 33, "700 to 1350 nm": 6.5}, "mean_interband_ε2_from_800_to_2500_nm": 35}, "structure": {"cell": {"a": 16.13, "b": 4.368, "c": 12.268, "beta": 130.63}, "sites": [["Sr", "2a", 0, 0, 0], ["Sr", "4i", 0.1026, 0, 0.4185], ["Sr", "4i", 0.1991, 0, 0.8252], ["Au", "2d", 0, 0.5, 0.5], ["Au", "4i", 0.2585, 0, 0.328], ["Au", "4i", 0.4427, 0, 0.1487], ["Zn", "4i", 0.3527, 0, 0.7373]], "relaxed_in": "r²SCAN", "starting_structure": "a calculated one from the Alexandria database"}, "ground_state": {"method": "r²SCAN", "program": "dft", "energy_above_hull_meV_per_atom": 54, "magnetic_order": "none"}, "notes_on_the_results": {"notes": ["The free electrons' plasma energy is 3.47 eV (3.6 at 15° from a, 3.4 along b and 3.4 at 25° from c). The mean ε₁ first rises through zero at 4.04 eV, but with an ε₂ of 2.7 that is too damped to count as a plasmon. With such a loss a zero counts only if its width is under a fifth of its energy, and this one's width is 1.11 eV. The lowest zero that is sharp, or has little loss, is the plasmon at 8.21 eV.", "Up to 8 eV, the mean ε₂ of the transitions between bands has a local peak of 4.3 at 5.2 eV. It is already over 1 at 0.3 eV, the lowest energy that is looked at, so no onset is given. A clear window, in which it stays under 1 just above the plasmon, is looked for only where the plasmon lies under 5 eV.", "At 633 nm, by axis, ε is −10 + 9.2i nearly perpendicular to the bc plane, −4.8 + 11i along b and −3.2 + 6.0i at 3° from c. Depending on the polarisation, the reflectance runs from 49 to 70%, a contrast of 21 points.", "Between 0.5 and 5 eV, a small sphere of it in water absorbs with its most prominent peak at 3.72 eV, where its cross-section for each volume is 91 μm² per μm³ and ε is −3.0 + 2.4i for the polarisation that absorbs most. The sphere's plasmon needs ε₁ near −3.5 and a small ε₂.", "From 5.05 eV to 6.76 eV, ε₁ is negative for one polarisation and positive for another, and that is the widest of several such stretches. But to count as hyperbolic it has to be larger in size than ε₂ in both, and no such range is 0.05 eV wide. Within that stretch it comes nearest at 5.76 eV, where ε is −0.50 + 3.5i nearly perpendicular to the bc plane and 0.72 + 4.2i at 7° from c."]}, "run_times": {"this_property": ["r²SCAN single point with independent-particle optics (12 atoms, 180 k-points, 90-point k-mesh for the optics, 201 bands, k·p interpolation between the k-points): 86 s on 16 vCPUs (Intel Xeon)."]}}